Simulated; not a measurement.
{"formula": "Pb2O3", "space_group": "P2_1/c", "property": "the gap's shift by zero-point motion and by warming, and its slope", "method": {"name": "the gap with temperature, starting from the crystal as relaxed in r²SCAN", "program": "VASP 6.6.1; our DFT code; the learned potential PET-OMAD; the learned potential PET-MAD", "settings": {"functional": "r2SCAN"}, "run_in": "r²SCAN", "by_quantity": ["band gap: r²SCAN's gap plus its shift to 300 K, by r²SCAN's harmonic phonons, and in part a learned potential's expansion of a structure that it relaxed and DFT didn't", "slope of the gap with temperature, zero-point shift of the gap: r²SCAN's harmonic phonons, and in part a learned potential's expansion of a structure that it relaxed and DFT didn't"], "in_general": "Second-order perturbation theory (Allen, Heine and Cardona, non-adiabatic) shifts the ground state's band edges by PBEsol's or r²SCAN's harmonic phonons, corrected for long polar waves. Thermal expansion comes from a learned potential, which relaxes the crystal itself, and its effect from the ground state's method. Anharmonicity, spin–orbit coupling and excitons are omitted. PBE's zero-point shifts mostly lie within 25% of measured ones (Miglio and others, 2020), and slopes are usually too gentle. A run that names no functional takes r²SCAN where the tool allows that for the crystal, and otherwise PBEsol. In our tests on 15 crystals, r²SCAN's zero-point shifts were 40% over measured ones at the median. PBEsol's shifts are ABINIT's or Quantum ESPRESSO 7.5's, with our own pseudopotentials. r²SCAN's are VASP's, from displaced supercells. Our scripts join the sums and work out α, the expansion, supercells' force constants and, outside ABINIT, the longest waves."}, "values": {"zero-point_shift_of_the_gap_with_r²SCAN's_phonons_in_meV": -344, "shift_of_the_gap_at_300_K_from_the_static_crystal's_with_r²SCAN's_phonons_in_meV": -518, "change_of_the_gap_with_temperature_near_300_K_with_r²SCAN's_phonons_in_meV/K": -0.918, "change_of_the_gap_with_temperature_near_300_K_at_a_fixed_lattice_with_r²SCAN's_phonons_in_meV/K": -0.847, "zero-point_shift_of_the_gap_at_a_fixed_lattice_with_r²SCAN's_phonons_in_meV": -331, "shift_of_the_gap_at_300_K_at_a_fixed_lattice_with_r²SCAN's_phonons_in_meV": -491, "band_gap_at_300_K_with_r²SCAN's_phonons_in_eV": 0.89, "Fröhlich_coupling_α_of_the_more_strongly_coupled_carrier_with_r²SCAN's_phonons": 3.2}, "structure": {"cell": {"a": 7.601, "b": 5.673, "c": 7.879, "beta": 113.02}, "sites": [["Pb", "4e", 0.0871, 0.2457, 0.1165], ["Pb", "4e", 0.3876, 0.7423, 0.8499], ["O", "4e", 0.0629, 0.0697, 0.3584], ["O", "4e", 0.1907, 0.5899, 0.551], ["O", "4e", 0.3677, 0.1272, 0.7621]], "relaxed_in": "r²SCAN", "starting_structure": "a calculated one from the Materials Project"}, "notes_on_the_results": {"notes": ["The gap with temperature, by the non-adiabatic theory of Allen, Heine and Cardona in VASP, with r²SCAN's electrons and harmonic phonons in the ground state's own cell. Relaxed again in this calculation, the atoms move by up to 0.02 Å. Between the ground state's band edges this calculation has a gap of 1.40 eV.", "At a fixed lattice, zero-point motion moves the valence edge (at a point near k = (0.06, 0.19, −0.06)) by +175 meV and the conduction edge (at the zone-boundary point k = (0.5, 0, 0)) by −156, and so the gap by −331. At 300 K these are +267, −224 and −491 meV.", "For comparison, the long-range field of polar phonons alone would bind a hole by 141 meV (α = 3.2, with ⟨√m⟩² = 2.3 electron masses), and an electron by 131 meV (α = 2.9, with ⟨√m⟩² = 2 electron masses). That is Fröhlich's αħω, with ε∞ = 6.5, ε₀ = 26.2 and a mean polar phonon of 44 meV. The Born charges and ε∞ are by perturbation theory in our DFT code, with r²SCAN.", "The phonons' mean energy is 31 meV. The atoms' root mean square displacements along one axis at 0 and 300 K are, in pm: O 6.3 and 10.9; Pb 3.3 and 9.3.", "The thermal expansion is by the quasi-harmonic approximation to first order, in the learned potential PET-OMAD, on a structure that the potential relaxed and DFT didn't. Put on the ground state's own cell, it changes the volume by +0.45% at 0 K and +0.94% at 300 K, by which temperature it has changed a by +0.51%, b by +0.40% and c by −0.04%. In r²SCAN that moves the gap by −13 and −27 meV, with a slope of −0.072 meV/K near 300 K. A second learned potential, PET-MAD, gives its own expansion, likewise of a structure that it relaxed, by which the gap in r²SCAN moves by −11 and −22 meV, with a slope of −0.060 meV/K. Such potentials' expansions are typically 10 to 20% off measurement, and they often err on which axis expands more.", "In all, the gap lies −344 meV from the static crystal's at 0 K, and −518 meV at 300 K. Near 300 K it changes by −0.918 meV/K: −0.847 by vibrations and −0.072 by expansion. With r²SCAN's static gap of 1.41 eV, that leaves 0.89 eV at 300 K.", "The phonons were calculated in one supercell, of 80 atoms and with one wave vector for its electrons, and interpolated to a mesh of 12×14×10, with a correction for longer polar waves. Halving that mesh moves the shifts at 0 and 300 K by 5 and 4 meV, and the slope by 0.00 meV/K. The sum's broadening, of 20 meV, makes the polar phonons' part of the slope a tenth or two too steep. The valence edge's shift was taken 0.08 Å⁻¹ from it, at the nearest point that the sums' meshes hold, which makes it less sure. Spin–orbit coupling is left out, which with Pb can change an edge and its shift."], "on_the_method": {"caveats": ["A second learned potential, PET-MAD, gives its own expansion, likewise of a structure that it relaxed, by which the gap in r²SCAN moves by −11 and −22 meV, with a slope of −0.060 meV/K. Such potentials' expansions are typically 10 to 20% off measurement, and they often err on which axis expands more."]}}, "run_times": {"this_calculation": ["Our DFT code, r²SCAN single point (20 atoms, 60 k-points): 12 s on 4 vCPUs (AMD EPYC).", "Our DFT code, r²SCAN single point, 7 runs (20 atoms, 120 k-points): 5 to 16 s each on 16 vCPUs, summing to 59 s.", "Our DFT code, r²SCAN DFPT permittivity and Born charges with their ground state (20 atoms, 60 k-points, further k-points of its own for the field's response): 32 s on 16 vCPUs (AMD EPYC).", "The learned potential PET-OMAD, relaxation, and quasi-harmonic phonons in supercells (20-atom unit cell): 2.3 min on 16 vCPUs (AMD EPYC).", "Our DFT code, r²SCAN single point with band energies, 7 runs (20 atoms, 36 k-points, bands at 52 k-points): 5 to 27 s each on 16 vCPUs, summing to 71 s.", "Our DFT code, r²SCAN single point with band energies, 4 runs (20 atoms, 36 k-points): from 9 s (bands at 1 k-point) to 11 s (bands at 10 k-points) on 4 vCPUs (AMD EPYC), summing to 39 s.", "The learned potential PET-MAD, relaxation, and quasi-harmonic phonons in supercells (20-atom unit cell): 3.0 min on 16 vCPUs (AMD EPYC)."]}}